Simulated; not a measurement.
{"fragment": "IrCl(CO)", "formula": "IrCOCl", "covered_by": "Cl*, 4 in the cell, or 2.5 a nm²", "face": "IrSi(011)", "about": "Part of a network of reactions for the thermal atomic layer deposition of IrSi on itself. The slab was cut from the crystal at rev-vdW-DF2's lattice (a = 5.556, b = 3.295, c = 6.265 Å), and is 7.4 Å thick, with its lowest 50% of atoms held and Si outermost. In rev-vdW-DF2 it had the lowest surface energy, by only 1 to 3%, of 38 endings of 9 low-index faces that aren't polar, each in its smallest cell, at chemical potentials midway between those of the film's equilibria with its two neighbouring solids. In rev-vdW-DF2's tests of this slab with Cl, CO and an adatom, a finer k-mesh than the energies' moved an energy of adsorption by up to 0.03 eV (1.6%), and more held layers by 0.07 eV (4.1%), where the percentages are of those energies' mean size.", "method": "Plane-wave PAW DFT in our DFT code. rev-vdW-DF2 made the structures and vibrations, from starts that learned potentials proposed, and r²SCAN+rVV10, optB88-vdW and RPBE are single points on those structures. optB88-vdW is close kin to rev-vdW-DF2, so their agreement shows little. RPBE has no dispersion, so it binds large fragments too weakly, to the slab and to each other. A star marks what is adsorbed. Energies are electronic, with no zero-point energy unless they say so. PET-MAD ran with D3 dispersion. The slab is Ir48Si48, with its lowest 48 atoms held, in a cell of 1.57 nm² by 25 Å, with a dipole correction. Its k-mesh is 2×2 shifted for structures and 2×2 shifted for energies, which are extrapolated from a Gaussian smearing of 0.2 eV. Each energy had a search for lower electronic states. rev-vdW-DF2's also tested for a magnet, and the other methods have spin only where it found one. In a bond or a structure the slab's atoms are marked (s) and the layer's (l), and z is from the slab's highest atom under the layer alone. Atoms count as bonded within 1.22 times the sum of their covalent radii plus 0.1 Å, and hollows of different stacking aren't told apart. Wavenumbers are with the slab held still, so by the reduced mass the stretch of a bond to one of its atoms is too low, by up to about half where that atom is much the lighter. The layer is held still too, so the stretch of a heavy atom's bond to one of its light atoms can be several times too low. The layer's copies are spectators, and whatever the equation names is added to them. Every structure has that same count, which stay whole on the slab but are arranged anew, and its energy is taken against the layer alone, as its own search arranged it, which needn't be the lowest way. What is added can squeeze the spectators into the rest of a small cell, which can cost more than on a wide face at this coverage. Only a metal atom that is added, bare or in a complex, may bond to spectators, and not if one of its ligands is their like. Any other bond to one counts as another species, and so as another step. Whether such a layer would form, or last at a process's temperature, isn't tested here.", "the_layer_alone_in_rev-vdW-DF2": {"copies_by_their_bonds": {"Cl to 1 Si": 4}}, "known_errors": ["Against 9 binding energies of H, O and small molecules on Ru, Rh and Ir, derived from measurements, the mean absolute error was 0.33 eV (29% of the mean size) in rev-vdW-DF2, 0.49 (43%) in r²SCAN+rVV10, 0.33 (29%) in optB88-vdW and 0.29 (25%) in RPBE. In rev-vdW-DF2, all of them were too strong. RPBE's error is mostly that of NH₃ and two alkanes, which it binds too weakly or not at all. In rev-vdW-DF2, 7 differences between them of over 0.2 eV (0.61 on average) were 25% off, and 100% had the right sign. So rev-vdW-DF2 missed our pass mark (0.2 eV and 25%, with differences under 50% off and 85% right in sign). Trends between faces are barely tested. No measured case had a halogen, a precursor or a large ligand, or was on Mo or a compound.", "In all 26 whole reactions that were checked against tabulated enthalpies (of metal halides, carbonyls and RuO₄), all four methods put the way from the gaseous precursor to the film too far uphill, by a mean 1.6 to 1.9 eV a molecule (47% to 57% of the mean size). Their spread doesn't show this error, and how it's shared among the steps is unknown.", "That check is of clean faces. Among spectators only two values were checked, water's binding among O on Ru and CO's barrier to burning among O on Rh (with 0.44 of a layer, against the measured 0.5), and the mean absolute error was 0.18 eV (20% of the mean size) in rev-vdW-DF2, 0.33 (37%) in r²SCAN+rVV10, 0.18 (21%) in optB88-vdW and 0.27 (30%) in RPBE. These are too few for a pass.", "A lower arrangement may exist. A fragment that is no step's reactant has seldom had such a start.", "Of 161 random states and tops on covered faces, a search twice as long from another seed found one lower by over 0.1 eV for 29 (18%), by 1.12 eV at most, and only a higher one for 25. It found one for 1 of the 2 that had none.", "In 14 random cases with no spin in the narrower cells, VASP's r²SCAN+rVV10 gave the saddles' heights over their two ends within 0.008 eV of this program's on average (1.0% of their mean size), and 0.04 eV at worst."], "search": "The learned potential PET-MAD relaxed 64 starts, and then 32 changes to the lowest. Some were set aside, as it bonded to a spectator (10 starts); it broke up (3 starts). Another learned potential relaxed the lowest again. DFT relaxed 5 of the proposed structures.", "reaction": "Ir(solid) + CH4(g) + H2O(g) + HCl(g) → IrCl(CO)* + 3.5 H2(g)", "its_energy_eV": {"covered": {"rev-vdW-DF2": 0.49, "r²SCAN+rVV10": 0.6, "optB88-vdW": 0.29, "RPBE": 1.17, "range": "0.88 eV, 138% of their mean size (0.31 eV without RPBE)", "signs": "agree"}, "clean": {"rev-vdW-DF2": 0.43, "r²SCAN+rVV10": 0.5, "optB88-vdW": 0.29, "RPBE": 1.01}}, "rise_from_the_clean_face_eV": {"rev-vdW-DF2": 0.06, "r²SCAN+rVV10": 0.1, "optB88-vdW": 0.01, "RPBE": 0.16, "range": "0.15 eV, of values near zero (0.09 eV without RPBE)", "signs": "too near zero to tell"}, "in_rev-vdW-DF2": {"bonded": "Ir to 4 Ir and 2 Si", "bonded_on_the_clean_face": "Ir to 4 Ir and 2 Si", "bonds_to_the_slab_Å": {"Ir1–Si(s)": [2.3, 2.57], "Ir1–Ir(s)": [2.7, 2.77, 2.94, 2.97]}, "own_bonds_Å": {"Ir1–C2": 1.87, "C2–O3": 1.15, "Ir1–Cl4": 2.37}, "bader_charge_e": -0.69, "bader_charges_e": {"Ir1": -0.16, "C2": 0.96, "O3": -1.09, "Cl4": -0.4}, "work_function_eV": {"the_layer_alone": 5.69, "with_it": 5.84}, "wavenumbers_cm-1": "53 66 71 80 111 114 143 293 454 481 501 2006", "to_the_nearest_spectators_Å": ["O3–Cl(l) 3.75", "Ir1–Cl(l) 4.18", "Cl4–Cl(l) 5.19"], "structure_Å": "Ir1 0.00 0.00 0.77; C2 0.44 1.26 2.08; O3 0.75 2.02 2.89; Cl4 -0.97 -1.77 2.00; Si(s) -0.11 0.01 -1.79; Ir(s) 1.94 1.16 -1.11; Ir(s) -2.40 -0.24 -0.96; Ir(s) -0.35 -2.19 -0.76; Ir(s) -0.69 2.23 -0.72; Si(s) 1.87 -1.10 0.02; Cl(l) 4.36 1.44 2.06; Cl(l) -3.30 2.20 2.10; Cl(l) -2.28 -6.80 2.05"}, "doubts": ["Some of these results are doubtful; see the notes after them."], "notes_on_the_results": {"doubts": ["In rev-vdW-DF2 1 of 5 starts of IrCl(CO)* didn't stay as they were. The lowest of those became Ir(CO)* + Cl*, 0.15 eV below the given state, which may be short-lived.", "In rev-vdW-DF2 1 of 5 starts of IrCl(CO)* on the clean face didn't stay as they were. The lowest of those became Ir(CO)* + Cl*, 0.21 eV below the given state, which may be short-lived."]}, "run_times": ["a search for a fragment's layers with the learned potential PET-MAD (120 atoms): 4,595 s on 16 vCPUs (AMD EPYC).", "anneals by molecular dynamics, and relaxations with a learned potential, and not DFT (100 atoms): 100 s on one shared H100.", "relaxations with a learned potential, and not DFT, 2 runs (100 to 104 atoms): 1 to 2 s each on one shared H100.", "rev-vdW-DF2 relaxation of a slab in our DFT code, 10 runs (100 to 104 atoms): 85 to 853 s each on 16 vCPUs (AMD EPYC, Intel Xeon).", "rev-vdW-DF2 single point on a slab in our DFT code, with a search for lower electronic states, 4 runs (100 to 104 atoms): 38 to 1,010 s each on 16 vCPUs (AMD EPYC, Intel Xeon).", "a search for a fragment's poses with the learned potential PET-MAD (100 atoms): 505 s on 16 vCPUs (AMD EPYC).", "a search for a fragment's poses among spectators with the learned potential PET-MAD (104 atoms): 249 s on 16 vCPUs (Intel Xeon).", "r²SCAN+rVV10 single point on a slab in our DFT code, with a search for lower electronic states, 2 runs (100 to 104 atoms): 172 to 235 s each on 16 vCPUs (AMD EPYC, Intel Xeon).", "optB88-vdW single point on a slab in our DFT code, with a search for lower electronic states, 2 runs (100 to 104 atoms): 58 to 79 s each on 16 vCPUs (AMD EPYC, Intel Xeon).", "RPBE single point on a slab in our DFT code, with a search for lower electronic states, 2 runs (100 to 104 atoms): 24 to 51 s each on 16 vCPUs (AMD EPYC, Intel Xeon).", "rev-vdW-DF2 force constants of an adsorbate by finite differences in our DFT code (104 atoms): 537 s on 16 vCPUs (AMD EPYC)."]}